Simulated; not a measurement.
{"formula": "ScZrNi4In2", "space_group": "P-6m2", "property": "orbital make-up of the electronic states", "method": {"name": "r²SCAN, with Löwdin's projections of the states", "program": "our DFT code", "known_error": "In our tests on 61 crystals, our DFT code and VASP agreed within 0.05 eV on a centre and 1 point on a share nine times in ten, but another choice of orbitals often changes a share by 10 to 60% of itself, and typically moves a centre by 0.1 eV, or by 0.3 for an early metal's d and 0.7 for a metal's p."}, "notes": ["Our DFT code projects the states on free atoms' orbitals, made orthogonal by Löwdin's method, and our own script averages over energy, so counts and shares are approximate.", "A shell's centre is the mean energy of the middle 80% of its filled states, over all its element's atoms, and its marks are the means around their 10% and 90% points. Its count includes its share of the bonds, so a formally empty shell has one too.", "Energies are from the Fermi level, and states are counted down to −12 eV, or −17 for Sc 3d, Zr 4d, In 5s and In 5p. A shell may have gaps between its marks, so its centre is a mean and needn't be a level. Weight in a distant band can pull a mark far out, and the centre too.", "Densities of states are of both spins, and are converged to about 5%, except beside narrow peaks and in dips. Those at the Fermi level are averaged over about 0.1 eV, so beside a steep edge they take in its tail.", "The rest of the states lies in shells that aren't named, such as most elements' outer s, or in no orbital, as between the atoms. Most metals' empty p shells aren't projected on, so their neighbours' counts and shares take in part of that weight.", "The d shell of Sc is wide enough to take in part of the neighbours' states, so its weight in the filled states and at the Fermi level can be too high.", "These states are calculated without spin–orbit coupling, which would split In 5p."], "structure": {"cell": {"a": 4.294, "c": 7.942}, "sites": [["Sc", "1a", 0, 0, 0], ["Zr", "1d", "1/3", "2/3", 0.5], ["Ni", "2g", 0, 0, 0.3431], ["Ni", "2h", "1/3", "2/3", 0.1612], ["In", "2i", "2/3", "1/3", 0.2445]], "relaxed_in": "r²SCAN", "starting_structure": "a calculated one from the Open Quantum Materials Database"}, "values": {"filled_shells": {"Sc 3d": {"electrons_per_atom": 1.9, "centre_eV": -1.96, "lower_mark_eV": -4.9, "upper_mark_eV": -0.3}, "Zr 4d": {"electrons_per_atom": 3.1, "centre_eV": -2.3, "lower_mark_eV": -5.0, "upper_mark_eV": -0.4}, "Ni 3d": {"electrons_per_atom": 8.9, "centre_eV": -1.79, "lower_mark_eV": -2.9, "upper_mark_eV": -0.8}, "In 5s": {"electrons_per_atom": 1.2, "centre_eV": -6.39, "lower_mark_eV": -8.1, "upper_mark_eV": -2.5}, "In 5p": {"electrons_per_atom": 2.5, "centre_eV": -2.98, "lower_mark_eV": -5.5, "upper_mark_eV": -0.4}}, "states_at_the_fermi_level_per_eV_per_atom": 0.75, "mean_states_per_eV_per_atom_in_ranges_from_the_fermi_level": {"−1.5 to 0 eV": 1.35, "−0.3 to 0 eV": 0.78, "0 to 0.3 eV": 0.65, "0 to 1.5 eV": 0.5}, "shares_at_the_fermi_level_percent": {"Ni 3d": 37, "In 5p": 22, "Zr 4d": 16, "Sc 3d": 12, "In 5s": 1, "the rest": 12}, "states_at_the_fermi_level_per_eV_per_atom_of_its_element": {"Sc 3d": 0.73, "Zr 4d": 0.96, "Ni 3d": 0.55, "In 5s": 0.035, "In 5p": 0.68}}, "ground_state": {"method": "r²SCAN", "program": "our DFT code", "energy_above_hull_meV_per_atom": 41, "magnetic_order": "none"}, "notes_on_the_results": {"notes": ["Within 1.5 eV of the Fermi level the density of states, per eV and atom and averaged over about 0.1 eV, is highest (2.54) at −0.90 eV. It stays above half of that from −2.63 to −0.78 eV, which reaches beyond those 1.5 eV. Within 1.5 eV of the Fermi level it is lowest (0.30) at the upper end of that range."]}, "run_times": {"this_property": ["Our DFT code, r²SCAN single point with density of states (8 atoms, 500 k-points, 2,916-point k-mesh for the density of states): 70 s on 4 vCPUs (AMD EPYC)."]}}